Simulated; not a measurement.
{"formula": "Sr4Pd4O11", "space_group": "P1", "property": "refractive index and optical absorption", "method": {"name": "r²SCAN by independent particles, moved to HSE06's gap, without excitons, local fields, phonons or spin–orbit coupling", "program": "dft"}, "caution": "Some of these results are doubtful; see the notes after them.", "structure": {"cell": {"a": 5.574, "b": 5.65, "c": 7.874, "alpha": 91.13, "beta": 90.2, "gamma": 90.88}, "sites": [["Sr", "1a", 0, 0, 0], ["Sr", "1a", 0.0604, 0.9851, 0.4983], ["Sr", "1a", 0.5153, 0.5332, 0.9912], ["Sr", "1a", 0.5839, 0.5085, 0.5003], ["Pd", "1a", 0.0448, 0.505, 0.2459], ["Pd", "1a", 0.0503, 0.5023, 0.7475], ["Pd", "1a", 0.5387, 0.0159, 0.2476], ["Pd", "1a", 0.5404, 0.0147, 0.749], ["O", "1a", 0.0628, 0.4261, -0.0018], ["O", "1a", 0.104, 0.5523, 0.4946], ["O", "1a", 0.2536, 0.802, 0.7921], ["O", "1a", 0.2587, 0.7962, 0.2018], ["O", "1a", 0.3453, 0.3038, 0.7132], ["O", "1a", 0.5097, 0.9415, 0.4977], ["O", "1a", 0.5531, 0.1004, 0.0017], ["O", "1a", 0.7556, 0.7174, 0.7705], ["O", "1a", 0.7668, 0.7308, 0.2331], ["O", "1a", 0.8305, 0.2275, 0.2944], ["O", "1a", 0.8369, 0.2169, 0.704]], "relaxed_in": "r²SCAN", "starting_structure": "a calculated one from the Open Quantum Materials Database"}, "values": {"refractive_index_at_589_nm": null, "onset_of_direct_absorption_at_1_per_μm_eV": null}, "ground_state": {"method": "r²SCAN", "program": "dft", "energy_above_hull_meV_per_atom": 94, "magnetic_order": "none"}, "notes_on_the_results": {"notes": ["The unshifted direct gap is under 0.15 eV. The dipoles grow as one over that gap, and a shift doesn't shrink them, so the absorption near the edge can be far too high. So none of the figures in these notes is given as a value.", "Optical spectrum by independent particles, in the DFT code with r²SCAN, without excitons, local fields, phonons or spin–orbit coupling. Every transition is moved up by 0.62 eV, which makes the least direct gap 0.73 eV, as in HSE06. The band gap in HSE06 is 0.54 eV, and without phonons nothing is absorbed between the two.", "The transition across r²SCAN's least direct gap, at Γ, is forbidden or nearly so: its Kane energy 2|p|²/m is under 0.01 eV. No transition at that point up to 3.0 eV higher has a mean Kane energy of 1 eV.", "Averaged over polarisations, absorption reaches 1 per μm (10⁴ cm⁻¹) at 0.73 eV, which is 0.19 eV above the band gap of 0.54 eV, and 10 per μm at 1.23 eV. At 589 nm (2.10 eV) it is 62 per μm.", "The polarisations' onsets lie close together: their spread, from where one reaches 1 per μm to where all do, is 0.01 eV.", "Up to 8 eV, the mean ε₂, smoothed by 0.1 eV, has a peak of 23 at 1.9 eV.", "With the ions held, the mean permittivity is 15.63 in the static limit, for a long-wave index of 3.95 and a birefringence of 0.317. At 589 nm the mean refractive index is 3.63 (3.57 at 50° from b, 3.53 at 28° from c and 3.87 at 44° from a), with a birefringence of 0.340. That photon's energy lies above the direct gap, so the index there is the real part of a complex one, and can change fast with the wavelength. The mean index doesn't rise from 656 nm to 486, where it is 4.48 and 2.31, so it has no Abbe number.", "Sunlight (AM1.5G) offers 65.4 mA/cm² above the band gap of 0.54 eV, of which a film 500 nm thick on a mirror, with no reflection at its front, absorbs 58.3 by direct transitions. With only the radiative loss of a perfect absorber with that gap, the film's efficiency would be 14.7%.", "The shift exceeds the gap that it corrects, so the strength of the absorption near the edge is uncertain.", "The remaining notes are on the crystal's structure and ground state.", "In r²SCAN, a gap as narrow as this crystal's is often half the real one, or less."], "on_the_method": {"known_error": "Our tests don't cover a spectrum that fails its checks."}}, "run_times": {"this_property": ["HSE06 single point with band energies, 2 runs (19 atoms, 64 k-points): 43 s (bands at 6 k-points) and 45 s (bands at 7 k-points) on 16 vCPUs (AMD EPYC).", "HSE06 single point (19 atoms, 64 k-points): 36 s on 16 vCPUs (AMD EPYC).", "r²SCAN single point with independent-particle optics (19 atoms, 240 k-points, 60-point k-mesh for the optics, 184 bands, k·p interpolation between the k-points): 42 s on 16 vCPUs (AMD EPYC).", "r²SCAN single point with independent-particle optics (19 atoms, 240 k-points, 1 k-point for the optics, 63 empty bands): 48 s on 16 vCPUs (AMD EPYC).", "Together these used 57 vCPU-minutes."]}}